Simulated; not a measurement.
{"formula": "ZnCl2·3H2O", "space_group": "P-1", "property": "Bader charges", "method": {"name": "r²SCAN+rVV10, with Bader's analysis of the density", "program": "our DFT code", "known_error": "In our tests on over 100 crystals, our DFT code's and VASP's mean charges of an element differed by 0.01 e in the median, and by about 0.3 e at most, in perchlorates, where our DFT code's match a calculation with all the electrons."}, "notes": ["Sites are numbered by element in the order of the structure's list, and are given only where an element's atoms differ by 0.05 e or more.", "A Bader charge is not an oxidation state: in a salt it's usually smaller, and in an alloy it also counts how the atoms share the space.", "Our own script averages the atoms' charges, and gives any maximum of the density on a bond between two like atoms of a non-metal or metalloid to those atoms.", "The remaining notes are on the crystal's structure and ground state.", "In a crystal of molecules, the gap in r²SCAN+rVV10 was typically 35 to 45% narrower than by G₀W₀ in our tests."], "values": {"mean_charges_e": {"Zn": 1.32, "O": -1.22, "H": 0.62, "Cl": -0.68}, "charges_of_unlike_sites_e": {"Zn1": 1.47, "Zn2": 1.48, "Zn3": 1.17}, "mean_basin_volumes_Å3": {"Zn": 10.5, "O": 17.8, "H": 2.2, "Cl": 31.3}}, "structure": {"cell": {"a": 6.298, "b": 6.513, "c": 14.021, "alpha": 91.69, "beta": 99.3, "gamma": 95.4}, "sites": [["Zn", "1a", 0, 0, 0], ["Zn", "1b", 0, 0, 0.5], ["Zn", "2i", 0.3789, 0.6018, 0.2589], ["O", "2i", 0.075, 0.7097, 0.4571], ["O", "2i", 0.0928, 0.0823, 0.8665], ["O", "2i", 0.0824, 0.7075, 0.9747], ["O", "2i", 0.1076, 0.9517, 0.6465], ["O", "2i", 0.3091, 0.1169, 0.4935], ["O", "2i", 0.3148, 0.0959, 0.0667], ["H", "2i", 0.0123, 0.9065, 0.1913], ["H", "2i", 0.0371, 0.6423, 0.393], ["H", "2i", 0.0781, 0.6619, 0.9077], ["H", "2i", 0.0519, 0.8269, 0.6746], ["H", "2i", 0.178, 0.6318, 0.496], ["H", "2i", 0.2049, 0.1961, 0.8671], ["H", "2i", 0.2114, 0.6601, 0.0119], ["H", "2i", 0.2642, 0.9618, 0.6656], ["H", "2i", 0.3613, 0.2434, 0.0728], ["H", "2i", 0.361, 0.0448, 0.1306], ["H", "2i", 0.3657, 0.0898, 0.4344], ["H", "2i", 0.3556, 0.26, 0.5153], ["Cl", "2i", 0.0319, 0.462, 0.2487], ["Cl", "2i", 0.379, 0.9517, 0.2816], ["Cl", "2i", 0.4206, 0.5337, 0.6168], ["Cl", "2i", 0.4958, 0.5667, 0.1158]], "relaxed_in": "r²SCAN+rVV10", "starting_structure": "a measured one from the Crystallography Open Database"}, "ground_state": {"method": "r²SCAN+rVV10", "program": "our DFT code", "energy_above_hull_meV_per_atom": 0, "magnetic_order": "none"}, "run_times": {"this_property": ["Our DFT code, r²SCAN+rVV10 single point with Bader charges (48 atoms, 72 k-points): 41 s on 16 vCPUs (AMD EPYC)."]}}